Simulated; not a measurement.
{"formula": "Cu3C30O10N4H26", "space_group": "P-1", "property": "a calculation that gave no result", "of": {"calculation": "magnetocrystalline anisotropy", "settings": {"functional": "r2SCAN", "self-consistent": false}}, "method": {"name": "magnetocrystalline anisotropy, for the crystal as relaxed in r²SCAN+rVV10", "program": "dft"}, "notes": ["The remaining notes are on the crystal's structure and ground state.", "r²SCAN binds monovalent Cu in oxides too weakly against divalent Cu and the metal, by about 0.1 eV for each Cu atom in our test against measurement. So it makes Cu₂O unstable against CuO and Cu, though the real one is stable.", "Without a U, the gap in r²SCAN+rVV10 of a compound with moments on an open d shell can be several times too narrow.", "r²SCAN+rVV10 can choose the wrong magnetic order, or give one to a crystal that really has none."], "caution": "The crystal's structure or ground state is in some doubt; see the notes after the results.", "structure": {"cell": {"a": 7.756, "b": 10.124, "c": 10.158, "alpha": 112.21, "beta": 94.37, "gamma": 106.36}, "sites": [["N", "2i", 0.155, 0.1543, 0.1969], ["N", "2i", 0.3031, 0.1283, 0.2542], ["H", "2i", 0.1066, 0.5517, 0.4133], ["H", "2i", 0.0596, 0.8355, 0.3142], ["H", "2i", 0.0715, 0.3195, 0.9176], ["H", "2i", 0.1425, 0.9982, 0.698], ["H", "2i", 0.1658, 0.3739, 0.6088], ["H", "2i", 0.2494, 0.3725, 0.3553], ["H", "2i", 0.2971, 0.3673, 0.8845], ["H", "2i", 0.2646, 0.2298, 0.4613], ["H", "2i", 0.3157, 0.1593, 0.9313], ["H", "2i", 0.2619, 0.3793, 0.0591], ["H", "2i", 0.2797, 0.7235, 0.1817], ["H", "2i", 0.4504, 0.5568, 0.7937], ["H", "2i", 0.4451, 0.2771, 0.6791], ["Cu", "1a", 0, 0, 0], ["Cu", "2i", 0.4024, 0.9902, 0.1224], ["C", "2i", 0.0127, 0.6688, 0.7658], ["C", "2i", 0.0142, 0.5251, 0.6703], ["C", "2i", 0.1394, 0.2872, 0.2641], ["C", "2i", 0.1667, 0.7648, 0.8781], ["C", "2i", 0.1683, 0.4853, 0.6817], ["C", "2i", 0.1777, 0.8293, 0.3727], ["C", "2i", 0.2081, 0.3142, 0.942], ["C", "2i", 0.2047, 0.8855, 0.5218], ["C", "2i", 0.3031, 0.7683, 0.2993], ["C", "2i", 0.3272, 0.7255, 0.8865], ["C", "2i", 0.3267, 0.5862, 0.7871], ["C", "2i", 0.3538, 0.181, 0.3954], ["C", "2i", 0.3611, 0.8857, 0.605], ["C", "2i", 0.455, 0.7662, 0.3762], ["C", "2i", 0.4874, 0.824, 0.5302], ["O", "2i", 0.0861, 0.9446, 0.5942], ["O", "2i", 0.1742, 0.8962, 0.9812], ["O", "2i", 0.1935, 0.1596, 0.8974], ["O", "2i", 0.3774, 0.9461, 0.7447], ["O", "2i", 0.4723, 0.8293, 0.989]], "relaxed_in": "r²SCAN+rVV10", "starting_structure": "a measured one from the Crystallography Open Database"}, "ground_state": {"method": "r²SCAN+rVV10", "program": "dft", "energy_above_hull_meV_per_atom": 274, "magnetic_order": "ferrimagnetic", "kind_of_order_is_decided_in_this_method": false}, "notes_on_the_results": {"notes": ["The anisotropy is not settled, since second variation couldn't be solved, and self-consistent runs alone aren't made for an order of so low a symmetry. The finest k-mesh has 36 points, with a smearing of 0.05 eV.", "The remaining notes are on the crystal's structure and ground state.", "Its volume ends 6% smaller than in the measured structure from which it began. The calculation leaves out thermal and zero-point expansion.", "The magnetic order is undecided, since the lowest states are too close to rank with confidence."]}, "run_times": {"this_calculation": ["r²SCAN single point with force-theorem magnetic anisotropy, stopped by an error (73 atoms, 36 k-points, spin-polarised): 3.5 min on 16 vCPUs (AMD EPYC).", "r²SCAN single point (73 atoms, 36 k-points, spin-polarised): 1.9 min on 16 vCPUs (AMD EPYC).", "pymatgen, Ewald sums of magnetic dipoles: 2 s on 4 vCPUs (AMD EPYC).", "Together these used 85 vCPU-minutes."]}}